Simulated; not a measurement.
{"formula": "PtIn6Ga2O8", "space_group": "Fm-3m", "property": "Bader charges", "method": {"name": "r²SCAN, with Bader's analysis of the density", "program": "our DFT code", "known_error": "In our tests on over 100 crystals, our DFT code's and VASP's mean charges of an element differed by 0.01 e in the median, and by about 0.3 e at most, in perchlorates, where our DFT code's match a calculation with all the electrons."}, "notes": ["A Bader charge is not an oxidation state: in a salt it's usually smaller, and in an alloy it also counts how the atoms share the space.", "Our own script averages the atoms' charges, and gives any maximum of the density on a bond between two like atoms of a non-metal or metalloid to those atoms.", "The values leave out spin–orbit coupling.", "The remaining notes are on the crystal's structure and ground state.", "The gap of an oxide of Zn, Cd, In or tetravalent Sn in r²SCAN is often half the real one.", "With spin–orbit coupling a gap in r²SCAN is usually too narrow, so it needn't be nearer the real one than the gap without."], "values": {"mean_charges_e": {"Pt": -1.49, "In": 1.38, "Ga": 1.9, "O": -1.32}, "mean_basin_volumes_Å3": {"Pt": 25.7, "In": 16.4, "Ga": 9.1, "O": 13.8}}, "structure": {"cell": {"a": 10.029}, "sites": [["Pt", "4a", 0, 0, 0], ["In", "24e", 0.2536, 0, 0], ["Ga", "8c", 0.25, 0.25, 0.25], ["O", "32f", 0.3587, 0.3587, 0.3587]], "relaxed_in": "r²SCAN", "starting_structure": "a calculated one from the Materials Project"}, "ground_state": {"method": "r²SCAN", "program": "our DFT code", "energy_above_hull_meV_per_atom": 0, "magnetic_order": "none"}, "run_times": {"this_property": ["Our DFT code, r²SCAN single point with Bader charges (17 atoms, 6×6×6 k-mesh): 11 s on 4 vCPUs (AMD EPYC)."]}}